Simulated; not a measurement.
{"formula": "GeSi", "space_group": "Pmma", "property": "lattice thermal conductivity", "of": {"temperature_K": 300}, "method": {"name": "the phonons' Boltzmann equation with three-phonon, four-phonon and isotope scattering, and wave-like tunnelling between branches, on forces from r²SCAN", "program": "The DFT code, phono3py 4.13 and FourPhonon 1.3, with our own scripts for the force constants", "known_error": "In our test of r²SCAN near 300 K on 44 crystals that are bonded in three dimensions, it lay typically 13% above single crystals' measured values and 50% above polycrystals', and one in ten was off by a factor of 2."}, "notes": ["Ge and Si are ordered here on sites with like surroundings, over which a real sample may mix them at random. The conductivity is the ordered model's. Scattering by disorder is left out, so the disordered alloy's may be several times lower, above all where it mixes unlike masses.", "The conductivity is a mean over directions, for the perfect lattice as it is at 0 K, whether or not that survives to this temperature.", "The force constants were fitted to the forces in 128 randomly displaced supercells, with Born charges found by perturbation theory with r²SCAN.", "The strongest bonds set the cubic forces' share, which says little of a loosely held atom.", "The carriers' medians are weighted by the heat that each mode carries, and that of the free path needn't be the product of the other two. These medians follow whichever modes still carry the heat, so more scattering can raise them.", "Branches are counted from the lowest at each wavevector.", "The phonons' mesh has 3,757 wavevectors, and a listed mode's share of the heat is that of all its equivalent wavevectors together. The modes nearest Γ also stand for the longer waves that the mesh misses, so their shares, and those of the lowest frequencies, depend on the mesh.", "The grains' walls are taken to scatter every phonon. The values by axis within one grain include tunnelling.", "Wavevectors q are in the reciprocal axes of the conventional cell."], "values": {"conductivity_W_per_m_K": 66, "conductivity_by_axis_W_per_m_K": {"a": 78, "b": 67, "c": 53}, "isotopically_pure_conductivity_W_per_m_K": 77, "conductivity_in_100_nm_grains_W_per_m_K": 20, "conductivity_by_axis_within_one_100_nm_grain_W_per_m_K": {"a": 26, "b": 19, "c": 15}, "frequency_below_which_heat_is_carried_in_100_nm_grains_cm-1": {"50%": 108, "90%": 230}, "percent_of_heat_by_the_lowest_three_branches_in_100_nm_grains": 61, "lattice_thermal_diffusivity_mm2_per_s": 40, "isochoric_heat_capacity_MJ_per_m3_K": 1.67, "heat_carriers": {"median_free_path_nm": 400, "median_speed_km_per_s": 3.3, "median_lifetime_ps": 110, "percent_of_heat_capacity_that_carries_half_the_heat": 0.88}, "frequency_below_which_heat_is_carried_cm-1": {"50%": 61, "90%": 152}, "percent_of_heat_by_frequency_cm-1": {"0 to 25": 17, "25 to 50": 26, "50 to 75": 17, "75 to 100": 16, "100 to 125": 9, "125 to 150": 5, "150 to 175": 3, "175 to 200": 2, "200 to 225": 1, "over 225": 4}, "percent_of_heat_by_branch": {"1": 37, "2": 24, "3": 23, "4": 6, "5": 6, "6": 2, "7 to 12": 1}, "modes_that_carry_the_most_heat": [{"branch": 1, "at": "q = (1/17, 0, 0)", "equivalent_wavevectors": 2, "frequency_cm-1": 17, "speed_km_per_s": 3.3, "lifetime_ps": 5800, "percent_of_heat": 4.9}, {"branch": 1, "at": "q = (0, 1/17, 0)", "equivalent_wavevectors": 2, "frequency_cm-1": 17, "speed_km_per_s": 3.3, "lifetime_ps": 4500, "percent_of_heat": 3.8}, {"branch": 3, "at": "q = (0, 0, 1/13)", "equivalent_wavevectors": 2, "frequency_cm-1": 28, "speed_km_per_s": 6.0, "lifetime_ps": 1100, "percent_of_heat": 2.7}, {"branch": 3, "at": "q = (0, 1/17, 0)", "equivalent_wavevectors": 2, "frequency_cm-1": 33, "speed_km_per_s": 6.6, "lifetime_ps": 730, "percent_of_heat": 2.4}, {"branch": 1, "at": "q = (0, 1/17, 1/13)", "equivalent_wavevectors": 4, "frequency_cm-1": 24, "speed_km_per_s": 3.4, "lifetime_ps": 1500, "percent_of_heat": 2.2}, {"branch": 3, "at": "q = (1/17, 1/17, 0)", "equivalent_wavevectors": 4, "frequency_cm-1": 43, "speed_km_per_s": 5.9, "lifetime_ps": 460, "percent_of_heat": 2.1}, {"branch": 1, "at": "q = (1/17, 0, 1/13)", "equivalent_wavevectors": 4, "frequency_cm-1": 23, "speed_km_per_s": 3.4, "lifetime_ps": 1400, "percent_of_heat": 2.0}, {"branch": 1, "at": "q = (1/17, 1/17, 1/13)", "equivalent_wavevectors": 8, "frequency_cm-1": 28, "speed_km_per_s": 3.5, "lifetime_ps": 700, "percent_of_heat": 2.0}], "heat_capacity_weighted_anharmonic_linewidth_percent_of_frequency": 0.35, "cubic_forces_at_classical_thermal_displacements_percent_of_harmonic": 14, "four_phonon_percent_of_heat_carrying_phonons_scattering": 6, "tunnelling_percent_of_conductivity": 0}, "structure": {"cell": {"a": 3.922, "b": 3.927, "c": 5.549}, "sites": [["Ge", "2e", 0.25, 0, 0.1306], ["Si", "2f", 0.25, 0.5, 0.38]], "relaxed_in": "r²SCAN", "starting_structure": "a calculated one from the Alexandria database"}, "ground_state": {"method": "r²SCAN", "program": "dft", "energy_above_hull_meV_per_atom": 10, "magnetic_order": "none"}, "notes_on_the_results": {"notes": ["The conductivity would be 7% higher without four-phonon scattering, and 2% lower in the relaxation-time approximation.", "Our own correction for the longest sound waves, which phono3py's mesh samples poorly, gives 13% of the conductivity.", "By the fitted force constants, the lowest optical mode at Γ is 108 cm⁻¹, moving the atoms mostly along b, with 77% of its kinetic energy on Ge and 23% on Si; and the lowest mode of the waves that double the cell, at q = (0, 1/2, 1/2), is 67 cm⁻¹, moving the atoms mostly along a, with 100% of its kinetic energy on Ge. A mode can be low because its atoms are heavy, so these shares needn't show which atom is held most loosely.", "A separate calculation of its harmonic spectrum, by frozen waves, found no imaginary mode at its own wavevectors.", "The remaining notes are on the crystal's structure and ground state.", "At its size, the gap in r²SCAN is typically 20 to 40% too narrow, by our tests, and can be under half the real one."]}, "run_times": {"this_property": ["Drawing of randomly displaced supercells: 1 s on 4 vCPUs (Intel Xeon).", "r²SCAN single point, 120 runs: from 9 s (16 atoms, 18 k-points) to 26 s (32 atoms, 12 k-points) on 4 vCPUs (AMD EPYC), summing to 32 min.", "r²SCAN single point, 12 runs: from 7 s (28 atoms, 20 k-points) to 15 s (32 atoms, 3×3×3 k-mesh) on 16 vCPUs (AMD EPYC), summing to 2.0 min.", "r²SCAN DFPT permittivity and Born charges with their ground state (4 atoms, 240 k-points, 1,470-point k-mesh for the density and further k-points of its own for the field's response): 64 s on 4 vCPUs (AMD EPYC).", "phono3py and FourPhonon, phonon Boltzmann transport with three-phonon scattering and randomly sampled four-phonon processes, after a fit of force constants to given forces (4 atoms, 3,757 three-phonon q-points): 5.8 min on 16 vCPUs (Intel Xeon).", "Together these used 4.3 vCPU-hours."]}}